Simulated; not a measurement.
{"formula": "La3CoGa3Ge2", "space_group": "P-62m", "property": "magnetic ground state among collinear orders", "method": {"name": "r²SCAN", "program": "dft", "known_error": "On metals of V to Ni other than oxides and halides in our tests, it told rightly whether a magnet has a net moment or is an antiferromagnet in 82 of 96, made strong magnets' net moments 14% too large on average, and gave moments to 13 of 22 that have no magnetic order. Its competing phases and elements may have used any of our builds. Put on one zero, their energies agreed within 0.13 meV per atom in nine of ten, but about one magnetic run in fifty ended in another state."}, "notes": ["The moments are spins alone, and a site's is that within a sphere whose radius is about 0.4 of its atom's shortest bond.", "The polarisation is averaged over about 0.1 eV.", "Moments that are too large can reverse the polarisation's sign, as they do in iron.", "r²SCAN puts the magnetic metals Cr, Fe and Co too low in energy beside many of their compounds, so one that has been made can seem unstable, most of all where that element is among its competing phases.", "In our tests r²SCAN made most magnetic metals' net moments too large, a few by over half. A weak moment can be several times too large, and even a large one may not be real."], "caution": "Some of these results are doubtful; see the notes after them.", "structure": {"cell": {"a": 7.287, "c": 4.333}, "sites": [["La", "3f", 0.3948, 0, 0], ["Co", "1a", 0, 0, 0], ["Ga", "3g", 0.7834, 0, 0.5], ["Ge", "2d", "1/3", "2/3", 0.5]], "relaxed_in": "r²SCAN", "starting_structure": "a calculated one from the Alexandria database"}, "values": {"magnetic_order": "ferromagnetic", "kind_of_order_is_decided_in_this_method": true, "net_moment_μB_per_formula_unit": 0.6, "magnetisation_T": 0.035, "site_moments_μB": {"Co": 0.9}, "spin_polarisation_at_fermi_level_percent": 18, "list_of_orders": [{"order": "parallel spins", "energy_meV_per_magnetic_atom": 0}, {"order": "spins opposed in none of the Co–Co pairs at 4.33 Å and 1/3 at 7.29 Å", "energy_meV_per_magnetic_atom": 16.0}, {"order": "spins opposed in all of the Co–Co pairs at 4.33 Å and none at 7.29 Å (1.1 μB on Co)", "energy_meV_per_magnetic_atom": 21}, {"order": "spins opposed in none of the Co–Co pairs at 4.33 Å and 2/3 at 7.29 Å", "energy_meV_per_magnetic_atom": 23}]}, "ground_state": {"method": "r²SCAN", "program": "dft", "energy_above_hull_meV_per_atom": 105}, "notes_on_the_results": {"notes": ["By their coarse meshes of k-points, the list's energies can be several meV off.", "This is the lowest state found from six collinear starts. The list's distances and energies, per Co, are from rougher runs with fewer k-points, on the structure relaxed from parallel spins. With the two compared states relaxed and with the full k-points, the best other state (spins opposed in all of the pairs at 4.33 Å and none at 7.29 Å) lies 10.3 meV per Co higher. The list leaves out further states, from +25 up."]}}